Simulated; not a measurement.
{"formula": "ScFe2BP", "space_group": "I4mm", "property": "plasma frequency and Fermi velocity", "method": {"name": "r²SCAN", "program": "The DFT code and BoltzTraP2 26.3.1", "known_error": "In our tests on 28 metals, its plasma frequencies missed the measured ones by 13% in the median and were mostly too high, most of all in the magnets Fe and FeSn, at 1.7 and 2.6 times the measured."}, "notes": ["BoltzTraP2 interpolated the bands from 338 irreducible k-points. The sums over the Fermi surface are at 300 K, without spin–orbit coupling. The plasma frequency is Drude's, unscreened. All electrons are taken to have one mean free path λ, which isn't calculated. Correlations that make electrons heavier are left out.", "These are the figures of the magnetic order that is given, and can change much with that order.", "The remaining notes are on the crystal's structure and ground state.", "r²SCAN puts the magnetic metals Cr, Fe and Co too low in energy beside many of their compounds, so one that has been made can seem unstable, most of all where that element is among its competing phases.", "r²SCAN can give a metal moments that are too large, or that the real one lacks, and can choose the wrong order."], "structure": {"cell": {"a": 3.539, "c": 9.597}, "sites": [["Sc", "2a", 0, 0, 0], ["Fe", "4b", 0, 0.5, 0.2385], ["B", "2a", 0, 0, 0.6025], ["P", "2a", 0, 0, 0.3973]], "relaxed_in": "r²SCAN", "starting_structure": "a calculated one from the Open Quantum Materials Database"}, "values": {"plasma_frequency_eV": 3.77, "rms_fermi_velocity_1e5_m_per_s": 3.98, "resistivity_times_mean_free_path_1e-16_ohm_m2": 15.5, "lowest_plasma_frequency_eV": 3.34, "highest_plasma_frequency_eV": 4.51, "resistivity_times_mean_free_path_along_best_axis_1e-16_ohm_m2": 13.2, "resistivity_times_mean_free_path_along_worst_axis_1e-16_ohm_m2": 16.9, "spin_polarisation_of_current_percent": 52}, "ground_state": {"method": "r²SCAN", "program": "dft", "energy_above_hull_meV_per_atom": 143, "magnetic_order": "ferromagnetic"}, "notes_on_the_results": {"notes": ["The plasma frequency is 3.34 eV in the ab plane and 4.51 along c, with a root mean square of 3.77.", "The resistivity times λ is 16.9 × 10⁻¹⁶ Ω m² in the ab plane and 13.2 along c, with a harmonic mean of 15.5.", "The mean plasma frequency is 3.28 eV for the majority spin and 1.85 eV for the minority spin, which add in squares. In these sums the two spins have 0.25 and 0.16 states per eV and atom, with root-mean-square velocities of 4.41 and 3.17 × 10⁵ m/s. With one relaxation time, the current's spin polarisation is 52%, in favour of the majority spin."]}, "run_times": {"this_property": ["r²SCAN single point with band energies (5 atoms, 1,600 k-points, bands at 117 k-points, spin-polarised): 29 s on 4 vCPUs (AMD EPYC).", "r²SCAN single point with band energies, 2 runs (5 atoms, 1,600 k-points, spin-polarised): 8 s (bands at 338 k-points) and 14 s (bands at 320 k-points) on 16 vCPUs (AMD EPYC).", "BoltzTraP2, band interpolation and Boltzmann transport, 2 runs (5 atoms, 7 bands): 8 s (117 irreducible k-points) and 8 s (338 irreducible k-points) on 4 vCPUs (AMD EPYC).", "Together these used 8.9 vCPU-minutes."]}}